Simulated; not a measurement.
{"formula": "La2YMg2", "space_group": "Cmmm", "property": "orbital make-up of the electronic states", "method": {"name": "r²SCAN, with Löwdin's projections of the states", "program": "our DFT code", "known_error": "In our tests on 61 crystals, our DFT code and VASP agreed within 0.05 eV on a centre and 1 point on a share nine times in ten, but another choice of orbitals often changes a share by 10 to 60% of itself, and typically moves a centre by 0.1 eV, or by 0.3 for an early metal's d and 0.7 for a metal's p."}, "notes": ["Our DFT code projects the states on free atoms' orbitals, made orthogonal by Löwdin's method, and our own script averages over energy, so counts and shares are approximate.", "A shell's centre is the mean energy of the middle 80% of its filled states, over all its element's atoms, and its marks are the means around their 10% and 90% points. Its count includes its share of the bonds, so a formally empty shell has one too.", "Energies are from the Fermi level, and states are counted down to −12 eV, or −17 for La 5d and Y 4d. A shell may have gaps between its marks, so its centre is a mean and needn't be a level. Weight in a distant band can pull a mark far out, and the centre too.", "Densities of states are of both spins, and are converged to about 5%, except beside narrow peaks and in dips. Those at the Fermi level are averaged over about 0.1 eV, so beside a steep edge they take in its tail.", "The rest of the states lies in shells that aren't named, such as most elements' outer s, or in no orbital, as between the atoms. Most metals' empty p shells aren't projected on, so their neighbours' counts and shares take in part of that weight.", "The d shells of La and Y are wide enough to take in part of the neighbours' states, so their weight in the filled states and at the Fermi level can be too high.", "The f shell of La is empty in the free atom, so its count is mixed in from other states, and its weight in the filled states and at the Fermi level depends much on the projection."], "structure": {"cell": {"a": 3.904, "b": 20.605, "c": 3.823}, "sites": [["La", "4i", 0, 0.1873, 0], ["Y", "2a", 0, 0, 0], ["Mg", "4j", 0, 0.414, 0.5]], "relaxed_in": "r²SCAN", "starting_structure": "a calculated one from the Alexandria database"}, "values": {"filled_shells": {"La 5d": {"electrons_per_atom": 2.6, "centre_eV": -1.02, "lower_mark_eV": -2.4, "upper_mark_eV": -0.2}, "La 4f": {"electrons_per_atom": 0.1, "centre_eV": -0.68, "lower_mark_eV": -1.6, "upper_mark_eV": -0.1}, "Y 4d": {"electrons_per_atom": 2.5, "centre_eV": -1.08, "lower_mark_eV": -2.7, "upper_mark_eV": -0.2}}, "states_at_the_fermi_level_per_eV_per_atom": 0.84, "mean_states_per_eV_per_atom_in_ranges_from_the_fermi_level": {"−1.5 to 0 eV": 1.03, "−0.3 to 0 eV": 0.96, "0 to 0.3 eV": 0.63, "0 to 1.5 eV": 1.22}, "shares_at_the_fermi_level_percent": {"La 5d": 50, "Y 4d": 27, "La 4f": 5, "the rest": 19}, "states_at_the_fermi_level_per_eV_per_atom_of_its_element": {"La 5d": 1.05, "La 4f": 0.095, "Y 4d": 1.14}}, "ground_state": {"method": "r²SCAN", "program": "our DFT code", "energy_above_hull_meV_per_atom": 69, "magnetic_order": "none"}, "notes_on_the_results": {"notes": ["Within 1.5 eV of the Fermi level the density of states, per eV and atom and averaged over about 0.1 eV, is highest (1.94) at the upper end of that range. Within 1.5 eV of the Fermi level it is lowest (0.57) at +0.25 eV."]}, "run_times": {"this_property": ["Our DFT code, r²SCAN single point with density of states (5 atoms, 9×9×9 k-mesh, 17×17×17 k-mesh for the density of states): 47 s on 16 vCPUs (Intel Xeon)."]}}